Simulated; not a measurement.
{"formula": "Ta3Ru4Sn", "space_group": "Pmmm", "property": "Mössbauer parameters", "of": {"nucleus": "99Ru"}, "method": {"name": "r²SCAN", "program": "dft", "known_error": "In our tests its isomer shifts missed 11 measured ones by 0.06 mm/s on average, of a range of 1.9."}, "notes": ["The parameters are for atoms at rest. Velocities are for the γ ray of 89.4 keV. The coupling is eQVzz, for the excited level's tabulated quadrupole moment Q of +231 mb (Stone, IAEA, INDC(NDS)-0833, 2021). A site's number counts its element's sites in the structure's order.", "The isomer shift is against Ru metal, from the density at the nucleus by a straight line that is fitted to the measured shifts of 11 sites. Four of those are complex ions, which we calculated in salts of our own choice. We haven't compared this nucleus's calculated couplings with measured ones.", "Spin–orbit coupling is left out, which can move the gradients at and beside Ta and Sn. In our tests it moved some heavy elements' by next to nothing, and Bi's in Bi₂Se₃ by over half."], "structure": {"cell": {"a": 3.383, "b": 4.328, "c": 8.672}, "sites": [["Ta", "1a", 0, 0, 0], ["Ta", "2r", 0, 0.5, 0.2457], ["Ru", "1f", 0.5, 0.5, 0], ["Ru", "1h", 0.5, 0.5, 0.5], ["Ru", "2s", 0.5, 0, 0.2458], ["Sn", "1c", 0, 0, 0.5]], "relaxed_in": "r²SCAN", "starting_structure": "a calculated one from the Alexandria database"}, "values": {"sites": {"Ru1": {"isomer_shift_mm_per_s": 0.01, "quadrupole_coupling_mm_per_s": 0.19, "Vzz_1e21_V_per_m2": 2.44, "asymmetry": 0.45, "Vzz_axis": "along a"}, "Ru2": {"isomer_shift_mm_per_s": -0.45, "quadrupole_coupling_mm_per_s": 0.26, "Vzz_1e21_V_per_m2": 3.31, "asymmetry": 0.67, "Vzz_axis": "along a"}, "Ru3": {"isomer_shift_mm_per_s": -0.18, "quadrupole_coupling_mm_per_s": 0.24, "Vzz_1e21_V_per_m2": 3.11, "asymmetry": 0.51, "Vzz_axis": "along a"}}, "mean_isomer_shift_mm_per_s": -0.2}, "ground_state": {"method": "r²SCAN", "program": "dft", "energy_above_hull_meV_per_atom": 86, "magnetic_order": "none"}, "notes_on_the_results": {"notes": ["By Löwdin's projections, Ru1's d orbitals hold 7.32 electrons, and dxy + dx²−y² − (dxz + dyz)/2 − dz² is −0.07, with z along the axis of Vzz; Ru2's d orbitals hold 7.53 electrons, and dxy + dx²−y² − (dxz + dyz)/2 − dz² is −0.08, with z along the axis of Vzz; Ru3's d orbitals hold 7.42 electrons, and dxy + dx²−y² − (dxz + dyz)/2 − dz² is −0.07, with z along the axis of Vzz. These counts move charge from anions to cations, so they compare only between sites with like neighbours, and to about 0.03 electron. A positive imbalance makes Vzz more positive, but uneven p orbitals, which aren't counted, often outweigh it."]}, "run_times": {"this_property": ["r²SCAN single point with electric field gradients, 2 runs (8 atoms): 19 s (3,094 k-points) and 19 s (1,540 k-points) on 16 vCPUs (Intel Xeon).", "r²SCAN single point (8 atoms, 640 k-points): 48 s on 4 vCPUs (Intel Xeon).", "Together these used 13 vCPU-minutes."]}}